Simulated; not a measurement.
{"formula": "K2InCl5·H2O", "space_group": "Pnma", "property": "surface energy and band edges", "of": {"face": "(0 1 0)", "termination": "Cl, with half a plane of K at 0.10 Å and H at 1.72 Å beneath it as cut"}, "method": {"name": "r²SCAN on a slab", "program": "dft"}, "notes": ["The cut isn't flat, but goes round some atoms.", "The slab is bare and stoichiometric. A learned potential (PET-OMat) chose its cut and starting positions, from which r²SCAN relaxed it.", "The remaining notes are on the crystal's structure and ground state.", "The gap in r²SCAN is typically 20 to 30% too narrow, by our tests."], "caution": "Some of these results are doubtful; see the notes after them.", "structure": {"cell": {"a": 14.017, "b": 9.55, "c": 7.54}, "sites": [["K", "8d", 0.1522, 0.002, 0.1205], ["In", "4c", 0.3906, 0.25, 0.1911], ["O", "4c", 0.0223, 0.25, 0.4655], ["H", "8d", 0.0424, 0.1677, 0.5333], ["Cl", "4c", 0.2439, 0.25, 0.3782], ["Cl", "4c", 0.2935, 0.25, 0.9108], ["Cl", "4c", 0.4939, 0.25, 0.4662], ["Cl", "8d", 0.1033, 0.4876, 0.6945]], "relaxed_in": "r²SCAN", "starting_structure": "a measured one from the Crystallography Open Database", "slab": {"atoms": 88, "thickness_A": 19.1, "surface_cell": {"a": 7.54, "b": 14.02, "gamma": 90.0}}}, "values": {"surface_energy_J_per_m2": null, "ionisation_energy_eV": null, "electron_affinity_eV": null}, "ground_state": {"method": "r²SCAN", "program": "dft", "energy_above_hull_meV_per_atom": 0, "magnetic_order": "none"}, "notes_on_the_results": {"notes": ["More than 3.5 Å below the face, neighbouring atoms move 1.1 Å against each other as the slab relaxes, so it may no longer be a piece of this crystal. So its figures are unreliable, and none is given as a value.", "The cut breaks 18.9 K–Cl (3.31 to 3.85 Å) bonds per nm², besides 3.8 H–Cl (2.10 Å) contacts, for the two new faces together."], "on_the_method": {"known_error": "None applies, since it gives no value."}}, "run_times": {"this_property": ["The learned potential PET-OMat, first guess at the structure, which DFT may not use (44 atoms): 10 s on 4 vCPUs (Intel Xeon).", "The learned potential PET-OMat, screening and relaxations of candidate slabs, 4 runs: from 4.4 min (at most 128 atoms, 1 face) to 16 min (at most 128 atoms, 8 faces) on 16 vCPUs (AMD EPYC), summing to 40 min.", "r²SCAN relaxation in a fixed cell, 7 runs (cell with vacuum): from 26 s (44 atoms, 6 k-points, 8 steps) to 94 s (132 atoms, 3 k-points, 6 steps) on 16 vCPUs, summing to 5.8 min.", "r²SCAN single point, 10 runs: from 12 s (44 atoms, 18 k-points) to 63 s (88 atoms, 3 k-points, cell with vacuum) on 16 vCPUs, summing to 4.0 min.", "r²SCAN single point, 3 runs (44 atoms): from 21 s (15 k-points) to 29 s (4 k-points, cell with vacuum) on 4 vCPUs (AMD EPYC), summing to 78 s.", "r²SCAN single point with band energies, 3 runs (cell with vacuum): from 45 s (88 atoms, 9 k-points, bands at 14 k-points) to 93 s (132 atoms, 3 k-points, bands at 10 k-points) on 16 vCPUs (AMD EPYC), summing to 3.6 min.", "r²SCAN single point with band energies (44 atoms, 8 k-points, bands at 1 k-point): 19 s on 4 vCPUs (AMD EPYC).", "HSE06 single point (44 atoms, 4 k-points): 16 s on 32 vCPUs (Intel Xeon).", "HSE06 single point, 3 runs (cell with vacuum): from 51 s (44 atoms, 4 k-points) to 2.1 min (88 atoms, 2 k-points) on 16 vCPUs, summing to 5.1 min.", "Together these used 16 vCPU-hours.", "These runs were for 4 cuts of its faces together."]}}